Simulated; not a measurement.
{"formula": "AuVTe4", "space_group": "P2_1/c", "property": "Bader charges", "method": {"name": "r²SCAN+rVV10, with Bader's analysis of the density", "program": "our DFT code", "known_error": "In our tests on over 100 crystals, our DFT code's and VASP's mean charges of an element differed by 0.01 e in the median, and by about 0.3 e at most, in perchlorates, where our DFT code's match a calculation with all the electrons."}, "notes": ["Sites are numbered by element in the order of the structure's list, and are given only where an element's atoms differ by 0.05 e or more.", "A Bader charge is not an oxidation state: in a salt it's usually smaller, and in an alloy it also counts how the atoms share the space.", "Our own script averages the atoms' charges, and gives any maximum of the density on a bond between two like atoms of a non-metal or metalloid to those atoms.", "Electrons between the atoms, as in an electride, count as an atom's unless the density has a maximum there.", "The values leave out spin–orbit coupling.", "The remaining notes are on the crystal's structure and ground state.", "r²SCAN+rVV10 can give a metal moments that are too large, or that the real one lacks, and can choose the wrong order."], "caution": "The crystal's structure or ground state is in some doubt; see the notes after the results.", "values": {"mean_charges_e": {"Au": -0.16, "V": 1.08, "Te": -0.23}, "charges_of_unlike_sites_e": {"Te1": -0.12, "Te2": -0.33}, "mean_basin_volumes_Å3": {"Au": 22.8, "V": 12.5, "Te": 30.2}}, "structure": {"cell": {"a": 6.746, "b": 6.816, "c": 6.79, "beta": 90.56}, "sites": [["Au", "2a", 0, 0, 0], ["V", "2d", 0.5, 0, 0.5], ["Te", "4e", 0.1306, 0.1113, 0.6135], ["Te", "4e", 0.3924, 0.6291, 0.6252]], "relaxed_in": "r²SCAN+rVV10", "starting_structure": "a calculated one from the Alexandria database"}, "ground_state": {"method": "r²SCAN+rVV10", "program": "our DFT code", "energy_above_hull_meV_per_atom": 52, "magnetic_order": "ferromagnetic"}, "notes_on_the_results": {"notes": ["The remaining notes are on the crystal's structure and ground state.", "Another structure of this formula, one built by analogy with a form of AuCrTe₄, in space group P2/m, lies 17 meV per atom below the crystal."]}, "run_times": {"this_property": ["Our DFT code, r²SCAN+rVV10 single point with Bader charges (12 atoms, 288 k-points, spin-polarised): 2.6 min on 16 vCPUs (Intel Xeon)."]}}